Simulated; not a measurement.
{"step": "Rh(CH2CHCH2)(CO)2* → Rh(CH2CHCH)(CO)2* + H*", "covered_by": "CO*, 8 in the cell, or 7.5 a nm²", "face": "Rh(211)", "about": "Part of a network of reactions for the thermal atomic layer deposition of Rh on itself. The slab was cut from the crystal at rev-vdW-DF2's lattice (a = 3.811 Å), and is 8.4 Å thick, with its lowest 50% of atoms held. It has (111) terraces three atoms wide, between (100) steps. In rev-vdW-DF2's tests of this slab with Cl, CO and an adatom, a finer k-mesh than the energies' moved an energy of adsorption by up to 0.02 eV (1.3%), a wider cell (where the site was the same) by 0.006 eV (0.4%), and more held layers by 0.03 eV (1.7%), where the percentages are of those energies' mean size. The clean slab has no moment in rev-vdW-DF2, but r²SCAN+rVV10 has a magnetic state that is 2 meV an atom lower, which isn't used.", "method": "Plane-wave PAW DFT in our DFT code. rev-vdW-DF2 made the structures and vibrations, from starts that learned potentials proposed, and r²SCAN+rVV10, optB88-vdW and RPBE are single points on those structures. optB88-vdW is close kin to rev-vdW-DF2, so their agreement shows little. RPBE has no dispersion, so it binds large fragments too weakly, to the slab and to each other. A star marks what is adsorbed. Energies are electronic, with no zero-point energy unless they say so. PET-MAD ran with D3 dispersion. The slab is Rh72, with its lowest 36 atoms held, in a cell of 1.07 nm² by 25 Å, with a dipole correction. Its k-mesh is 2×2 shifted for structures and 3×3 for energies, which are extrapolated from a Gaussian smearing of 0.2 eV. Each energy had a search for lower electronic states. rev-vdW-DF2's also tested for a magnet, and the other methods have spin only where it found one. In a bond or a structure the slab's atoms are marked (s) and the layer's (l), and z is from the slab's highest atom under the layer alone. Atoms count as bonded within 1.22 times the sum of their covalent radii plus 0.1 Å, and hollows of different stacking aren't told apart. Wavenumbers are with the slab held still, so by the reduced mass the stretch of a bond to one of its atoms is too low, by up to about half where that atom is much the lighter. The layer is held still too, so the stretch of a heavy atom's bond to one of its light atoms can be several times too low. The layer's copies are spectators, and whatever the equation names is added to them. Every structure has that same count, which stay whole on the slab but are arranged anew, and its energy is taken against the layer alone, as its own search arranged it, which needn't be the lowest way. What is added can squeeze the spectators into the rest of a small cell, which can cost more than on a wide face at this coverage. Only a metal atom that is added, bare or in a complex, may bond to spectators, and not if one of its ligands is their like. Any other bond to one counts as another species, and so as another step. Whether such a layer would form, or last at a process's temperature, isn't tested here. Each reactant and product is at its lowest found, in a cell of its own with the whole layer. But Rh(CH2CHCH2)(CO)2* was sought by landing the free molecule, so a lower form may lie behind a barrier. A path may pass through such a form, and the values still count from the given one.", "the_layer_alone_in_rev-vdW-DF2": {"copies_by_their_bonds": {"C to 2 Rh": 6, "C to 1 Rh": 2}}, "search": "The learned potential PET-MAD began 18 scans and 40 guesses with the bonds half made, tried tops in 112 further arrangements of the spectators, and refined the lowest. DFT tried 3 of its lowest paths, and a lower one may exist. Moves between sites, of the spectators too, are taken to be faster than the step.", "known_errors": ["Against 15 barriers of small molecules on Ru, Rh, Ir and NiAl, derived from measurements (three are those of functionals that match molecular beams, one of them RPBE), the mean absolute error was 0.41 eV (46% of the mean size) in rev-vdW-DF2, 0.50 (55%) in r²SCAN+rVV10, 0.35 (39%) in optB88-vdW and 0.16 (18%) in RPBE. On average rev-vdW-DF2 put the 7 from the gas 0.56 eV (77%) too low, the 5 splittings on the surface 0.29 eV (31%) too low and the 3 recombinations 0.28 eV (22%) too high. In rev-vdW-DF2, 29 differences between them of over 0.2 eV (0.87 on average) were 58% off, and 86% had the right sign. So rev-vdW-DF2 missed our pass mark (0.2 eV and 25%, with differences under 50% off and 85% right in sign). RPBE met it. Trends between faces are barely tested. No measured case had a halogen, a precursor or a large ligand, or was on Mo or a silicide.", "In all 26 whole reactions that were checked against tabulated enthalpies (of metal halides, carbonyls and RuO₄), all four methods put the way from the gaseous precursor to the film too far uphill, by a mean 1.6 to 1.9 eV a molecule (47% to 57% of the mean size). Their spread doesn't show this error, and how it's shared among the steps is unknown.", "That check is of clean faces. Among spectators only two values were checked, water's binding among O on Ru and CO's barrier to burning among O on Rh (with 0.44 of a layer, against the measured 0.5), and the mean absolute error was 0.18 eV (20% of the mean size) in rev-vdW-DF2, 0.33 (37%) in r²SCAN+rVV10, 0.18 (21%) in optB88-vdW and 0.27 (30%) in RPBE. These are too few for a pass.", "A lower arrangement may exist. A fragment that is no step's reactant has seldom had such a start.", "Of 161 random states and tops on covered faces, a search twice as long from another seed found one lower by over 0.1 eV for 29 (18%), by 1.12 eV at most, and only a higher one for 25. It found one for 1 of the 2 that had none.", "In 14 random cases with no spin in the narrower cells, VASP's r²SCAN+rVV10 gave the saddles' heights over their two ends within 0.008 eV of this program's on average (1.0% of their mean size), and 0.04 eV at worst."], "outcome": "The top is a saddle that was converged on DFT's forces, with a negative curvature along its mode. DFT relaxations from its two sides gave the structures before and after it. Those could stop at 0.05 eV/Å, so either may be a shelf and no true minimum.", "top_above_the_reactants_eV": {"covered": {"rev-vdW-DF2": 0.84, "r²SCAN+rVV10": 0.88, "optB88-vdW": 0.97, "RPBE": 0.94, "range": "0.13 eV, 14% of their mean size (0.13 eV without RPBE)"}, "clean": {"rev-vdW-DF2": 0.38, "r²SCAN+rVV10": 0.4, "optB88-vdW": 0.41, "RPBE": 0.44}}, "top_above_the_free_molecule_eV": {"covered": {"rev-vdW-DF2": -1.84, "r²SCAN+rVV10": -2.42, "optB88-vdW": -1.43, "RPBE": 1.81, "range": "4.23 eV, 226% of their mean size (0.99 eV without RPBE)", "signs": "differ, but only by RPBE's"}, "clean": {"rev-vdW-DF2": -3.91, "r²SCAN+rVV10": -4.5, "optB88-vdW": -3.76, "RPBE": -1.86}}, "rise_of_the_top_from_the_clean_face_eV": {"rev-vdW-DF2": 2.08, "r²SCAN+rVV10": 2.08, "optB88-vdW": 2.34, "RPBE": 3.67, "range": "1.59 eV, 63% of their mean size (0.26 eV without RPBE)", "signs": "agree"}, "entrance": "PET-MAD pressed the molecule through the layer onto the slab and lifted it off in several ways, and DFT relaxed only the highest point of the lowest one or two, with the height of its centre held and springs that keep its bonds from stretching far, which can raise it. A point whose layer then moved by over 0.8 Å is passed over, so the easiest way in may be lower. It lay 5.1 Å from the slab, and at -0.36 eV against the free molecule in rev-vdW-DF2. So no clear barrier over the gas was seen, but the potential may hide one further in. The layer moved by up to 0.3 Å in that relaxation, so a point further in may lie higher.", "rates": {"about": "By transition-state theory, at kT/h over the highest in free energy of the top and the two sides, with no tunnelling, diffusion or count of equivalent paths. Where two fragments meet, a constant is per site, and is to be multiplied by both coverages. The adsorbate's atoms vibrate harmonically on a rigid slab, with imaginary modes and those under 50 cm⁻¹ raised to that, which understates the entropy of what is loosely bound. They leave out the layer's own vibrations and the entropy of its arrangements. The products apart have no energy here, so no rise to them is counted.", "°C": [200, 300, 400], "forward": {"rev-vdW-DF2_zero_point_change_to_the_top_eV": -0.14, "rev-vdW-DF2_prefactor_over_the_top_at_300_°C_per_s": "3.3e+12", "log10_rate_constant_per_s": {"rev-vdW-DF2": [5.0, 6.4, 7.3], "r²SCAN+rVV10": [4.6, 6.0, 7.0], "optB88-vdW": [3.6, 5.2, 6.3], "RPBE": [4.0, 5.5, 6.6], "range": [1.4, 1.2, 1.0], "range_without_RPBE": [1.4, 1.2, 1.0]}}, "from_the_gas": {"about": "Of an ideal gas that is trapped at every collision, and then either leaves or takes this step, on 15 sites a nm². It assumes a free way to where the path begins, which may be a ready hole in the layer, so the real chance may be orders of magnitude lower.", "collisions_per_site_and_s_at_10_Pa": [5700.0, 5200.0, 4800.0], "log10_chance_per_collision_if_the_way_in_is_free": {"rev-vdW-DF2": [0.0, 0.0, 0.0], "r²SCAN+rVV10": [0.0, 0.0, 0.0], "optB88-vdW": [0.0, 0.0, 0.0], "RPBE": [-25.9, -22.6, -20.2], "range": [25.9, 22.6, 20.2], "range_without_RPBE": [0.0, 0.0, 0.0]}}}, "in_rev-vdW-DF2": {"apart": {"Rh(CH2CHCH2)(CO)2*": "Rh to 5 Rh; C to 1 Rh (×4)"}, "along_the_path": {"before": {"eV_against_the_top_on_the_structures_mesh": -0.42, "parting_C7–H8_Å": 1.14, "bonded": "Rh to 5 Rh; C to 2 Rh; H to 1 Rh; C to 1 Rh (×2)"}, "top": {"eV_against_the_top_on_the_structures_mesh": 0.0, "parting_C7–H8_Å": 1.62, "bonded": "Rh to 5 Rh; C to 2 Rh; H to 1 Rh; C to 1 Rh (×2)"}, "after": {"eV_against_the_top_on_the_structures_mesh": -0.57, "parting_C7–H8_Å": 2.5, "bonded": "Rh to 5 Rh; C to 2 Rh; H to 2 Rh; C to 1 Rh (×2)"}}, "at_the_top": {"bonds_to_the_slab_Å": {"Rh1–Rh(s)": [2.65, 2.68, 2.7, 2.71, 2.76], "C7–Rh(s)": [2.06, 2.09], "H8–Rh(s)": [1.59], "C10–Rh(s)": [2.08], "C12–Rh(s)": [2.05]}, "own_bonds_Å": {"Rh1–C2": 2.24, "Rh1–C5": 2.25, "C2–C5": 1.4, "C5–C7": 1.47, "Rh1–C10": 2.0, "C10–O11": 1.17, "Rh1–C12": 1.97, "C12–O13": 1.17}, "bader_charge_e": 0.02, "bader_charges_e": {"Rh1": 0.31, "C2": -0.07, "C5": -0.06, "C7": -0.19, "C10": 0.9, "O11": -1.04, "C12": 0.85, "O13": -1.07}, "work_function_eV": {"the_layer_alone": 6.65, "with_it": 6.31}, "wavenumbers_cm-1": "736i 68 105 117 131 158 178 206 221 246 308 327 347 381 403 413 416 431 468 478 573 622 753 859 895 935 997 1095 1163 1216 1361 1472 1836 1888 2011 2975 3013 3056 3151", "to_the_nearest_spectators_Å": ["H8–C(l) 2.35", "O13–C(l) 2.64", "O11–O(l) 2.76"], "structure_Å": "Rh1 0.00 0.00 0.83; C2 0.46 -0.75 2.89; H3 -0.41 -1.28 3.28; H4 0.83 0.09 3.48; C5 1.31 -1.41 1.99; H6 2.32 -1.02 1.79; C7 0.95 -2.76 1.52; H8 2.49 -3.05 1.09; H9 0.55 -3.41 2.31; C10 -1.75 0.36 1.75; O11 -2.17 0.77 2.75; C12 1.03 1.59 1.38; O13 1.35 2.06 2.41; Rh(s) -1.07 0.96 -1.53; Rh(s) 1.00 -0.73 -1.57; Rh(s) 1.31 1.82 -0.64; Rh(s) -2.53 -0.68 0.13; Rh(s) -0.36 -2.47 -0.04; Rh(s) 1.77 -4.01 0.05; C(l) 2.43 -5.37 1.41; C(l) 2.99 3.92 1.50; O(l) -2.54 3.18 1.45"}}, "notes": ["Rh(CH2CHCH2)(CO)2* is bound differently on the clean face (Rh to 5 Rh; C to 2 Rh; H to 1 Rh; C to 1 Rh (×3)), so the two faces' values are of unlike states.", "In RPBE the reactant lies above the free molecule at this structure, so barriers and rates from that state mean little there."], "run_times": ["a search for a fragment's layers with the learned potential PET-MAD (116 atoms): 4,606 s on 16 vCPUs (AMD EPYC).", "anneals by molecular dynamics, and relaxations with a learned potential, and not DFT (88 atoms): 106 s on one shared H100.", "relaxations with a learned potential, and not DFT (88 atoms): 1 s on one shared H100.", "rev-vdW-DF2 relaxation of a slab in our DFT code, 5 runs (88 atoms): 237 to 1,076 s each on 16 vCPUs (AMD EPYC, Intel Xeon).", "rev-vdW-DF2 single point on a slab in our DFT code, with a search for lower electronic states, 3 runs (88 to 101 atoms): 57 to 568 s each on 16 vCPUs (AMD EPYC, Intel Xeon).", "a search for a fragment's poses with the learned potential PET-MAD (85 atoms): 1,250 s on 16 vCPUs (AMD EPYC).", "a search for a step's saddles with the learned potential PET-MAD, 2 runs (85 to 101 atoms): 883 to 1,901 s each on 16 vCPUs (AMD EPYC, Intel Xeon).", "a search for a fragment's poses among spectators with the learned potential PET-MAD (101 atoms): 1,423 s on 16 vCPUs (Intel Xeon).", "rev-vdW-DF2 search for a saddle and its ends in our DFT code, with the learned potential PET-MAD choosing the steps (101 atoms): 3,047 s on 16 vCPUs (Intel Xeon).", "r²SCAN+rVV10 single point on a slab in our DFT code, with a search for lower electronic states, 2 runs (88 to 101 atoms): 218 to 312 s each on 16 vCPUs (AMD EPYC).", "optB88-vdW single point on a slab in our DFT code, with a search for lower electronic states, 2 runs (88 to 101 atoms): 53 to 61 s each on 16 vCPUs (AMD EPYC).", "RPBE single point on a slab in our DFT code, with a search for lower electronic states, 2 runs (88 to 101 atoms): 42 to 67 s each on 16 vCPUs (AMD EPYC).", "rev-vdW-DF2 force constants of an adsorbate by finite differences in our DFT code, 3 runs (101 atoms): 432 to 1,491 s each on 16 vCPUs (AMD EPYC, Intel Xeon)."]}